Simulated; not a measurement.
{"formula": "Cr4SnSe8", "space_group": "F-43m", "property": "plasma frequency and Fermi velocity", "method": {"name": "r²SCAN", "program": "The DFT code and BoltzTraP2 26.3.1", "known_error": "In our tests on 28 metals, its plasma frequencies missed the measured ones by 13% in the median and were mostly too high, most of all in the magnets Fe and FeSn, at 1.7 and 2.6 times the measured."}, "notes": ["BoltzTraP2 interpolated the bands from 72 irreducible k-points. The sums over the Fermi surface are at 300 K, without spin–orbit coupling. The plasma frequency is Drude's, unscreened. All electrons are taken to have one mean free path λ, which isn't calculated. Correlations that make electrons heavier are left out.", "These are the figures of the magnetic order that is given, and can change much with that order.", "The remaining notes are on the crystal's structure and ground state.", "Without a U, r²SCAN can turn an insulating sulfide or selenide with moments into a metal, as r²SCAN did GaV₄S₈ in our tests, though most such metals had no gap in HSE06 either.", "r²SCAN can give a metal moments that are too large, or that the real one lacks, and can choose the wrong order."], "caution": "Some of these results are doubtful; see the notes after them.", "structure": {"cell": {"a": 10.675}, "sites": [["Cr", "16e", 0.3836, 0.3836, 0.3836], ["Sn", "4a", 0, 0, 0], ["Se", "16e", 0.1392, 0.1392, 0.1392], ["Se", "16e", 0.6156, 0.6156, 0.6156]], "relaxed_in": "r²SCAN", "starting_structure": "a calculated one, made by putting other elements into a structure from the Materials Project or the Crystallography Open Database and relaxing it with the learned potential PET-OMat"}, "values": {"plasma_frequency_eV": 0.77, "rms_fermi_velocity_1e5_m_per_s": 1.88, "resistivity_times_mean_free_path_1e-16_ohm_m2": 352, "spin_polarisation_of_current_percent": -93}, "ground_state": {"method": "r²SCAN", "program": "dft", "energy_above_hull_meV_per_atom": 5, "magnetic_order": "ferromagnetic", "kind_of_order_is_decided_in_this_method": false}, "notes_on_the_results": {"notes": ["The mean plasma frequency is 0.15 eV for the majority spin and 0.76 eV for the minority spin, which add in squares. In these sums the two spins have 0.14 and 0.01 states per eV and atom, with root-mean-square velocities of 0.37 and 6.33 × 10⁵ m/s. With one relaxation time, the current's spin polarisation is 93%, in favour of the minority spin.", "In this method it has few carriers, whose number rests on a slight overlap of the bands, so these figures are only rough.", "The remaining notes are on the crystal's structure and ground state.", "The magnetic order is undecided, since the lowest states are too close to rank with confidence.", "Spin–orbit coupling takes the ground state's density of states at the Fermi level from 0.14 to 0.00 per eV per atom."]}, "run_times": {"this_property": ["r²SCAN single point with band energies, 5 runs (13 atoms, 432 k-points, spin-polarised): from 21 s (bands at 35 k-points) to 2.1 min (bands at 320 k-points) on 16 vCPUs (AMD EPYC), summing to 5.5 min.", "BoltzTraP2, band interpolation and Boltzmann transport, 3 runs (13 atoms, 7 bands): from 3 s (72 irreducible k-points) to 4 s (35 irreducible k-points) on 4 vCPUs (AMD EPYC), summing to 11 s.", "Together these used 88 vCPU-minutes."]}}